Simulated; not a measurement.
{"step": "SiF* → F* + Si*", "face": "CoSi₂(111)", "about": "Part of a network of reactions for the thermal atomic layer deposition of CoSi2 on itself. The slab was cut from the crystal at rev-vdW-DF2's lattice (a = 5.349 Å), and is 10.7 Å thick, with its lowest 50% of atoms held and Si outermost. In rev-vdW-DF2 it had the lowest surface energy of 18 endings of 9 low-index faces that aren't polar, each in its smallest cell, at chemical potentials midway between those of the film's equilibria with its two neighbouring solids. In rev-vdW-DF2's tests of this slab with Cl, CO and an adatom, a finer k-mesh than the energies' moved an energy of adsorption by up to 0.02 eV (1.6%), a wider cell (where the site was the same) by 0.01 eV (1.2%), and more held layers by 0.09 eV (7.5%), where the percentages are of those energies' mean size.", "method": "Plane-wave PAW DFT in our DFT code. rev-vdW-DF2 made the structures and vibrations, from starts that learned potentials proposed, and r²SCAN+rVV10, optB88-vdW and RPBE are single points on those structures. optB88-vdW is close kin to rev-vdW-DF2, so their agreement shows little, and RPBE has no dispersion, so it binds large fragments too weakly. A star marks what is adsorbed. Each fragment is alone in its cell on a clean face, where a film that grows is crowded and rough. Energies are electronic, with no zero-point energy unless they say so. The slab is Co36Si72, with its lowest 54 atoms held, in a cell of 1.12 nm² by 27.5 Å, with a dipole correction. Its k-mesh is 2×2 shifted for structures and 3×3 shifted for energies, which are extrapolated from a Gaussian smearing of 0.2 eV. Each energy had a search for lower electronic states. rev-vdW-DF2's also tested for a magnet, and the other methods have spin only where it found one. Wavenumbers are with the slab held still, so by the reduced mass the stretch of a bond to one of its atoms is too low, by up to about half where that atom is much the lighter. Reactants and products are each at their lowest found, and apart, from runs that aren't among those timed here. Atoms count as bonded within 1.22 times the sum of their covalent radii plus 0.1 Å, and hollows of different stacking aren't told apart.", "search": "The learned potential PET-MAD began 18 scans and 40 guesses with the bonds half made, and refined the lowest, which it also tried at 24 other places. Another learned potential climbed from 32 copies of the lowest tops. DFT tried 2 of the lowest paths, and a lower one may exist. Moves between sites and conformers are taken to be faster than the step. One calculator jumped between all these structures, which is the likely cause of any warning on its trajectory's energy.", "known_errors": ["Against 15 barriers of small molecules on Ru, Rh, Ir and NiAl, derived from measurements (three are those of functionals that match molecular beams, one of them RPBE), the mean absolute error was 0.41 eV (46% of the mean size) in rev-vdW-DF2, 0.50 (55%) in r²SCAN+rVV10, 0.35 (39%) in optB88-vdW and 0.16 (18%) in RPBE. On average rev-vdW-DF2 put the 7 from the gas 0.56 eV (77%) too low, the 5 splittings on the surface 0.29 eV (31%) too low and the 3 recombinations 0.28 eV (22%) too high. In rev-vdW-DF2, 29 differences between them of over 0.2 eV (0.87 on average) were 58% off, and 86% had the right sign. So rev-vdW-DF2 missed our pass mark (0.2 eV and 25%, with differences under 50% off and 85% right in sign). RPBE met it. Trends between faces are barely tested. No measured case had a halogen, a precursor or a large ligand, or was on Mo or a silicide.", "A random 162 steps were searched again on PET-MAD alone, about three times as hard and from another seed. In rev-vdW-DF2 its top was over 0.1 eV lower (about 14% of a typical barrier) in 24, and that much higher in 11. Only 10 of the lower ones were converged saddles that lead to the products, and those were at most 0.5 eV lower.", "As a test of the program alone, VASP made r²SCAN+rVV10 single points on the same structures for 1099 steps of smaller fragments without spin. Its barriers differed from our DFT code's by a mean 0.004 eV (0.6% of their mean size), and by at most 0.03."], "outcome": "The top is a saddle that was converged on DFT's forces, with a negative curvature along its mode. DFT relaxations from its two sides gave the structures before and after it. Those could stop at 0.05 eV/Å, so either may be a shelf and no true minimum.", "top_above_the_reactants_eV": {"rev-vdW-DF2": 0.91, "r²SCAN+rVV10": 1.3, "optB88-vdW": 0.78, "RPBE": 1.17, "range": "0.52 eV, 50% of their mean size (0.52 eV without RPBE)"}, "reaction_energy_eV": {"rev-vdW-DF2": 0.37, "r²SCAN+rVV10": 0.58, "optB88-vdW": 0.32, "RPBE": 0.49, "range": "0.26 eV, 59% of their mean size (0.26 eV without RPBE)", "signs": "agree"}, "rates": {"about": "By transition-state theory, at kT/h over the highest in free energy of the top and the two sides, with no tunnelling, diffusion or count of equivalent paths. Where two fragments meet, a constant is per site, and is to be multiplied by both coverages. The adsorbate's atoms vibrate harmonically on a rigid slab, with imaginary modes and those under 50 cm⁻¹ raised to that, which understates the entropy of what is loosely bound.", "°C": [200, 300, 400], "forward": {"rev-vdW-DF2_zero_point_change_to_the_top_eV": -0.04, "rev-vdW-DF2_prefactor_over_the_top_at_300_°C_per_s": "7.2e+12", "log10_rate_constant_per_s": {"rev-vdW-DF2": [3.6, 5.3, 6.4], "r²SCAN+rVV10": [-0.6, 1.8, 3.5], "optB88-vdW": [5.0, 6.4, 7.4], "RPBE": [0.8, 2.9, 4.4], "range": [5.6, 4.6, 3.9], "range_without_RPBE": [5.6, 4.6, 3.9]}}, "backward": {"rev-vdW-DF2_zero_point_change_to_the_top_eV": -0.01, "rev-vdW-DF2_prefactor_over_the_top_at_300_°C_per_s": "2.4e+12", "log10_rate_constant_per_s": {"rev-vdW-DF2": [6.9, 7.8, 8.5], "r²SCAN+rVV10": [4.8, 6.1, 7.1], "optB88-vdW": [7.7, 8.5, 9.1], "RPBE": [5.3, 6.5, 7.4], "range": [2.9, 2.4, 2.0], "range_without_RPBE": [2.9, 2.4, 2.0]}}}, "in_rev-vdW-DF2": {"apart": {"SiF*": "Si to 3 Co and 4 Si", "F*": "F to 1 Si", "Si*": "Si to 3 Co and 4 Si"}, "along_the_path": {"before": {"eV_against_the_top_on_the_structures_mesh": -0.37, "parting_F1–Si2_Å": 1.62, "bonded": "Si to 1 Co and 2 Si"}, "top": {"eV_against_the_top_on_the_structures_mesh": 0.0, "parting_F1–Si2_Å": 1.93, "bonded": "F to 1 Si; Si to 1 Co and 2 Si"}, "after": {"eV_against_the_top_on_the_structures_mesh": -0.52, "parting_F1–Si2_Å": 4.35, "bonded": "F to 1 Si; Si to 3 Co and 4 Si"}}, "at_the_top": {"bonds_to_the_slab_Å": {"F1–Si(s)": [1.88], "Si2–Co(s)": [2.34], "Si2–Si(s)": [2.5, 2.5]}, "own_bonds_Å": {"F1–Si2": 1.93}, "bader_charge_e": -0.31, "bader_charges_e": {"F1": -0.89, "Si2": 0.58}, "work_function_eV": {"clean": 5.15, "with_it": 5.17}, "d_band_centre_of_the_bonded_atoms_when_clean_eV": -1.26, "largest_move_of_a_slab_atom_Å": 0.11, "wavenumbers_cm-1": "33 118 156 234 240 382", "structure_Å": "F1 0.00 0.00 1.80; Si2 1.65 0.96 1.52; Si(s) -0.58 -0.33 0.04; Co(s) 1.29 0.75 -0.79; Si(s) 3.18 -0.37 0.04; Si(s) 1.27 2.94 0.05"}}, "doubts": ["Some of these results are doubtful; see the notes after them."], "notes_on_the_results": {"doubts": ["On a rigid slab the saddle has no imaginary mode, so its lowest one is left out of the rates."]}, "run_times": ["a search for a fragment's poses with the learned potential PET-MAD (110 atoms): 141 s on 16 vCPUs (AMD EPYC).", "a search for a step's saddles with the learned potential PET-MAD (110 atoms): 1,264 s on 16 vCPUs (Intel Xeon).", "rev-vdW-DF2 search for a saddle and its ends in our DFT code, with the learned potential PET-MAD choosing the steps, 2 runs (110 atoms): 580 to 2,131 s each on 16 vCPUs (Intel Xeon).", "rev-vdW-DF2 relaxation of a slab in our DFT code (108 atoms): 32 s on 16 vCPUs (AMD EPYC).", "rev-vdW-DF2 single point on a slab in our DFT code, with a search for lower electronic states, 3 runs (108 to 110 atoms): 19 to 1,136 s each on 16 vCPUs (AMD EPYC, Intel Xeon).", "r²SCAN+rVV10 single point on a slab in our DFT code, with a search for lower electronic states, 2 runs (108 to 110 atoms): 115 to 365 s each on 16 vCPUs (AMD EPYC, Intel Xeon).", "optB88-vdW single point on a slab in our DFT code, with a search for lower electronic states, 2 runs (108 to 110 atoms): 45 to 72 s each on 16 vCPUs (AMD EPYC, Intel Xeon).", "RPBE single point on a slab in our DFT code, with a search for lower electronic states, 2 runs (108 to 110 atoms): 34 to 44 s each on 16 vCPUs (AMD EPYC).", "searches for saddles and their ends with a learned potential, and not DFT (110 atoms): 26 s on one shared H100.", "rev-vdW-DF2 force constants of an adsorbate by finite differences in our DFT code (110 atoms): 237 s on 16 vCPUs (AMD EPYC)."]}